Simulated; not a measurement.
{"series": "Al through graphene with no defect, under biaxial tension", "what_changes": "the strain", "about": "These values are gathered from the members' own records, and the series may have further members that aren't given here. A pair of members is compared in the methods that have both. The methods disagree on it if two put it in opposite orders, each by more than any stated margin, and it's otherwise too close to tell if one is within that margin. Signs are counted likewise. A percentage is null where the mean size is within the margin. Agreement between methods doesn't show that they're right.", "quantities": [{"quantity": "the barrier for one neutral atom to pass through, from where it lands on the upper face (0 where it falls into the opening; a low one can hide a deep trap, as it leaves out the energy to get away), in eV", "methods_and_checks": ["Plane-wave PAW DFT in our DFT code, on a neutral, free-standing sheet. r²SCAN+rVV10 (in TaS₂ and NbS₂, rev-vdW-DF2) relaxed the minima and paths, which the learned potential PET-MAD-S 1.6 proposed, and the other functionals are single points at its structures. The barriers are unchecked, as we found no measured one for a metal's passage through a known opening. Against related measurements, mostly on supported sheets or bulk crystals, r²SCAN+rVV10 missed two of our marks. Taking a top under the free atom's energy plus 0.3 eV as passable, it gave 4 of 5 reported outcomes (3 of them inferred with DFT's help), but not the only one that was blocked, Au at bilayer silica. For K on graphene it gave a binding 46% (0.46 eV) stronger, and a height just over 7% lower, than those on graphite, against marks of 25% and 7%. It met our marks on 6 bond lengths in graphene's holes (1.2% off on average; 4 are EXAFS fits of N-doped carbon powders) and on adatoms' sites and magnetism (5 of 6 right, but not Co's site). The search can miss a lower path or minimum. A second one, with other random starts and twice the effort, moved 5 of 58 random cases' barriers by over 0.1 eV: one down by 0.4 eV (53%), and four up by 8 to 14%. Another learned potential led DFT to a barrier over 0.1 eV lower in 2 of 27 (by 4 to 5%), and to such a deeper minimum in 1 of 28 (by 7% of its binding). Cells about twice as large moved 10 barriers by 0.05 eV on average (1.5% of their mean, but 45% of the smallest), and their binding energies by up to 7%, though the cases that depend most on the k-mesh weren't among them. In 4 cases VASP, on the same structures, differed by up to 0.02 eV in the barrier (at most 8%) and up to 0.13 eV in the binding energy (29% of that one)."], "members": [{"member": "0%", "note": "The finer k-mesh moved r²SCAN+rVV10's binding energy from 0.87 to 1.07 eV, so it probably depends on the cell's size too.", "r²SCAN+rVV10": 8.5, "HSE06+rVV10": 9.14, "rev-vdW-DF2": 8.41, "RPBE": 8.01}, {"member": "2%", "note": "The finer k-mesh moved r²SCAN+rVV10's binding energy from 1.05 to 1.24 eV, so it probably depends on the cell's size too.", "r²SCAN+rVV10": 8.27, "HSE06+rVV10": 8.73, "rev-vdW-DF2": 8.42, "RPBE": 8.32}, {"member": "4%", "r²SCAN+rVV10": 7.15, "HSE06+rVV10": 7.48, "rev-vdW-DF2": 7.47, "RPBE": 7.53}, {"member": "6%", "r²SCAN+rVV10": 5.49, "HSE06+rVV10": 5.63, "rev-vdW-DF2": 6.15, "RPBE": 6.39}], "agreement": {"margin": 0.1, "all methods": {"on_each_member's_sign": {"agree": 4, "disagree": 0}, "on_each_pair's_order": {"agree": 5, "disagree": 1}}, "HSE06+rVV10 against r²SCAN+rVV10": {"on_each_member's_sign": {"agree": 4, "disagree": 0}, "on_each_pair's_order": {"agree": 6, "disagree": 0}, "mean_difference": 0.393, "mean_absolute_difference_as_percent_of_the_mean_size": 5.3, "mean_absolute_difference_in_changes_between_members_as_percent_of_their_mean_size": 16.1}, "rev-vdW-DF2 against r²SCAN+rVV10": {"on_each_member's_sign": {"agree": 4, "disagree": 0}, "on_each_pair's_order": {"agree": 5, "disagree": 0, "too_close_to_tell": 1}, "mean_difference": 0.26, "mean_absolute_difference_as_percent_of_the_mean_size": 4.1, "mean_absolute_difference_in_changes_between_members_as_percent_of_their_mean_size": 23.8}, "RPBE against r²SCAN+rVV10": {"on_each_member's_sign": {"agree": 4, "disagree": 0}, "on_each_pair's_order": {"agree": 5, "disagree": 1}, "mean_difference": 0.21, "mean_absolute_difference_as_percent_of_the_mean_size": 6.2, "mean_absolute_difference_in_changes_between_members_as_percent_of_their_mean_size": 44.3}}}, {"quantity": "the atom's binding energy in the deepest minimum that was found at the opening with the sheet's atoms in their places, from the free atom (positive where it binds), in eV", "methods_and_checks": ["Plane-wave PAW DFT in our DFT code, on a neutral, free-standing sheet. r²SCAN+rVV10 (in TaS₂ and NbS₂, rev-vdW-DF2) relaxed the minima and paths, which the learned potential PET-MAD-S 1.6 proposed, and the other functionals are single points at its structures. The barriers are unchecked, as we found no measured one for a metal's passage through a known opening. Against related measurements, mostly on supported sheets or bulk crystals, r²SCAN+rVV10 missed two of our marks. Taking a top under the free atom's energy plus 0.3 eV as passable, it gave 4 of 5 reported outcomes (3 of them inferred with DFT's help), but not the only one that was blocked, Au at bilayer silica. For K on graphene it gave a binding 46% (0.46 eV) stronger, and a height just over 7% lower, than those on graphite, against marks of 25% and 7%. It met our marks on 6 bond lengths in graphene's holes (1.2% off on average; 4 are EXAFS fits of N-doped carbon powders) and on adatoms' sites and magnetism (5 of 6 right, but not Co's site). The search can miss a lower path or minimum. A second one, with other random starts and twice the effort, moved 5 of 58 random cases' barriers by over 0.1 eV: one down by 0.4 eV (53%), and four up by 8 to 14%. Another learned potential led DFT to a barrier over 0.1 eV lower in 2 of 27 (by 4 to 5%), and to such a deeper minimum in 1 of 28 (by 7% of its binding). Cells about twice as large moved 10 barriers by 0.05 eV on average (1.5% of their mean, but 45% of the smallest), and their binding energies by up to 7%, though the cases that depend most on the k-mesh weren't among them. In 4 cases VASP, on the same structures, differed by up to 0.02 eV in the barrier (at most 8%) and up to 0.13 eV in the binding energy (29% of that one)."], "members": [{"member": "0%", "note": "The finer k-mesh moved r²SCAN+rVV10's binding energy from 0.87 to 1.07 eV, so it probably depends on the cell's size too.", "r²SCAN+rVV10": 1.07, "HSE06+rVV10": 1.14, "rev-vdW-DF2": 1.14, "RPBE": 0.65}, {"member": "2%", "note": "The finer k-mesh moved r²SCAN+rVV10's binding energy from 1.05 to 1.24 eV, so it probably depends on the cell's size too.", "r²SCAN+rVV10": 1.24, "HSE06+rVV10": 1.3, "rev-vdW-DF2": 1.3, "RPBE": 0.82}, {"member": "4%", "r²SCAN+rVV10": 1.39, "HSE06+rVV10": 1.46, "rev-vdW-DF2": 1.45, "RPBE": 0.98}, {"member": "6%", "r²SCAN+rVV10": 1.54, "HSE06+rVV10": 1.61, "rev-vdW-DF2": 1.59, "RPBE": 1.13}], "agreement": {"margin": 0.1, "all methods": {"on_each_member's_sign": {"agree": 4, "disagree": 0}, "on_each_pair's_order": {"agree": 6, "disagree": 0}}, "HSE06+rVV10 against r²SCAN+rVV10": {"on_each_member's_sign": {"agree": 4, "disagree": 0}, "on_each_pair's_order": {"agree": 6, "disagree": 0}, "mean_difference": 0.0675, "mean_absolute_difference_as_percent_of_the_mean_size": 5.2, "mean_absolute_difference_in_changes_between_members_as_percent_of_their_mean_size": 1.9}, "rev-vdW-DF2 against r²SCAN+rVV10": {"on_each_member's_sign": {"agree": 4, "disagree": 0}, "on_each_pair's_order": {"agree": 6, "disagree": 0}, "mean_difference": 0.06, "mean_absolute_difference_as_percent_of_the_mean_size": 4.6, "mean_absolute_difference_in_changes_between_members_as_percent_of_their_mean_size": 3.8}, "RPBE against r²SCAN+rVV10": {"on_each_member's_sign": {"agree": 4, "disagree": 0}, "on_each_pair's_order": {"agree": 6, "disagree": 0}, "mean_difference": -0.415, "mean_absolute_difference_as_percent_of_the_mean_size": 31.7, "mean_absolute_difference_in_changes_between_members_as_percent_of_their_mean_size": 2.6}}}]}